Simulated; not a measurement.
{"formula": "SnSb2Te4", "space_group": "R-3m", "property": "lattice thermal conductivity", "of": {"temperature_K": 600}, "method": {"name": "the phonons' Boltzmann equation with three-phonon, four-phonon and isotope scattering, and wave-like tunnelling between branches, on forces from r²SCAN+rVV10", "program": "The DFT code, phono3py 4.13 and FourPhonon 1.3, with our own scripts for the force constants", "known_error": "In our tests near 300 K, some in PBEsol, crystals that were too anharmonic for this method or had imaginary modes came out at 0.3 to 4 times the measured value."}, "notes": ["The crystal is taken as perfectly ordered, and any mixing of its elements on one kind of site, as in a solid solution, would usually lower the conductivity, and greatly if their masses differ widely.", "An element's sites are numbered in the order in which the structure lists them.", "Wavevectors q are in the reciprocal axes of the conventional cell.", "The values leave out spin–orbit coupling.", "The remaining notes are on the crystal's structure and ground state.", "Without spin–orbit coupling, a narrow gap in r²SCAN+rVV10 of a compound of Sb, Te, Hg or Tl can be too wide as well as too narrow.", "With spin–orbit coupling a gap in r²SCAN+rVV10 is usually too narrow, so it needn't be nearer the real one than the gap without."], "caution": "Some of these results are doubtful; see the notes after them.", "structure": {"cell": {"a": 4.337, "c": 41.917}, "sites": [["Sn", "3a", 0, 0, 0], ["Sb", "6c", 0, 0, 0.4254], ["Te", "6c", 0, 0, 0.1317], ["Te", "6c", 0, 0, 0.2884]], "relaxed_in": "r²SCAN+rVV10", "starting_structure": "a calculated one from the Materials Project"}, "values": {"conductivity_W_per_m_K": null}, "ground_state": {"method": "r²SCAN+rVV10", "program": "dft", "energy_above_hull_meV_per_atom": 1, "magnetic_order": "none"}, "notes_on_the_results": {"notes": ["The conductivity isn't settled, since in displacements as large as thermal motion's at 600 K the cubic forces are 32.8% of the harmonic ones, and we trust force constants of the lattice at rest only up to 30%. The fitted force constants give no imaginary phonon.", "Its phonons' widths are on average 9.5% of their frequencies, where we trust this perturbation theory only up to 8%. Without four-phonon scattering, whose calculated rates are unsure once they are so high, the mean width would be 6.0%. Much of the heat would pass by tunnelling between modes, which this method overestimates in a crystal of weakly bound layers, chains or molecules. The solution itself came to 0.69 W/(m K), as a mean over directions. That and the figures below may be far off, and count as no values. In our tests, crystals that were too anharmonic mostly came out at 0.4 to 0.9 times their measured conductivities, but CuI at 4 times. The force constants were fitted to the forces in 114 randomly displaced supercells, with Born charges found by perturbation theory with r²SCAN.", "By direction, the solution came to 0.84 W/(m K) in the plane of a and b, and 0.40 along c. The lowest isn't settled, since much of it is tunnelling between modes, which this method overestimates across weakly bound layers or chains.", "The heat capacity is 1.27 MJ/(m³ K). In displacements as large as classical thermal motion's, the cubic forces are 33% of the harmonic ones. The strongest bonds set that figure, which says little of a loosely held atom. Over all the modes, most of which carry little heat, the phonons' widths are on average 9.5% of their frequencies, and would be 6.0% without four-phonon scattering. Four-phonon collisions make 18% of the scattering of those that carry the heat.", "Half of the heat is carried by phonons below 35 cm⁻¹, and nine tenths below 97, in a spectrum that reaches 165. Half is carried by free paths of over 4.0 nm, in modes that hold 2.9% of the heat capacity. Half is carried by phonons that are faster than 1.4 km/s, and half by those that live longer than 3.0 ps. These medians follow whichever modes still carry the heat, so more scattering can raise them.", "By frequency, in steps of 20 cm⁻¹ from zero, the shares of the heat are 23, 35, 19, 8, 7, 4 and 4%, with 1% above 140. By branch, counted from the lowest at each wavevector, the first 6 carry 26, 17, 19, 6, 6 and 4%, and the other 15 together 22%.", "These are the 8 modes with the largest shares of the heat on this mesh of 1,521 wavevectors, each with its number of equivalent wavevectors, its frequency, speed and lifetime, and their joint share: branch 3 at q = (0, 1/13, 1/3), ×6, 21 cm⁻¹, 2.9 km/s, 11 ps, 2.8%; branch 3 at q = (0, 0, 1/3), ×2, 7 cm⁻¹, 2.5 km/s, 120 ps, 2.8%; branch 3 at q = (1/13, 0, 0), ×6, 22 cm⁻¹, 2.9 km/s, 7.9 ps, 2.6%; branch 1 at q = (1/13, 0, 1/3), ×6, 10 cm⁻¹, 1.7 km/s, 23 ps, 2.1%; branch 1 at q = (1/13, 0, 0), ×6, 12 cm⁻¹, 2.0 km/s, 13 ps, 2.1%; branch 2 at q = (1/13, 0, 1/3), ×6, 10 cm⁻¹, 1.7 km/s, 16 ps, 1.5%; branch 2 at q = (1/13, 0, 0), ×6, 12 cm⁻¹, 1.9 km/s, 9.5 ps, 1.3%; branch 3 at q = (0, 1/13, 2/3), ×6, 23 cm⁻¹, 2.2 km/s, 10 ps, 1.2%. The modes nearest Γ also stand for the longer waves that the mesh misses, so their shares, and those of the lowest frequencies, depend on the mesh. The four-phonon rates are sampled at random, so the lifetime and share of a mode that is scattered mostly that way can be far off.", "It would be 18% higher without four-phonon scattering, the same with one isotope of each element, and 1% lower by relaxation times, which treat every collision as resisting the flow. Tunnelling between modes gives 39% of it, or 0.27 W/(m K), which is left out of the shares of the heat above. Our own correction for the longest sound waves, which phono3py's mesh samples poorly, gives 3% of the conductivity. In grains of 100 nm, whose walls scatter every phonon, it is 0.65 W/(m K), or 94% as much. Of the heat in those grains, tunnelling aside, half is carried below 38 cm⁻¹ and nine tenths below 101, and the lowest three branches carry 58%. Tunnelling isn't calculated again for the mean values without four-phonon scattering, with one isotope of each element and in grains, but is held at 0.27 W/(m K).", "By the fitted force constants, the lowest optical mode at Γ is 34 cm⁻¹, moving the atoms mostly perpendicular to c, with 58% of its kinetic energy on Sb and 42% on Te (33% on Te1); and the lowest mode of the waves that double the cell, at q = (0, 0, 3/2), is 15 cm⁻¹, moving the atoms mostly perpendicular to c, with 47% of its kinetic energy on Te (25% on Te2 and 23% on Te1), 35% on Sb and 18% on Sn. Under 40 cm⁻¹ the fit can be off by tens of cm⁻¹, and can hide a weak instability.", "At 600 K its phonons are strongly damped. Heat then also shifts their frequencies, which is left out, and can change the value by a third or more.", "A separate calculation of its harmonic spectrum, by frozen waves, found no imaginary mode at its own wavevectors."]}, "run_times": {"this_property": ["Drawing of randomly displaced supercells: 1 s on 4 vCPUs (AMD EPYC).", "r²SCAN+rVV10 single point, 118 runs: from 8 s (21 atoms, 16 k-points) to 51 s (35 atoms, 24 k-points) on 16 vCPUs, summing to 43 min.", "r²SCAN DFPT permittivity and Born charges with their ground state (7 atoms, 196 k-points, 1,323-point k-mesh for the density and further k-points of its own for the field's response): 3.8 min on 16 vCPUs (AMD EPYC).", "phono3py and FourPhonon, phonon Boltzmann transport with three-phonon scattering and randomly sampled four-phonon processes, after a fit of force constants to given forces (7 atoms, 1,521 three-phonon q-points): 4.8 min on 16 vCPUs (AMD EPYC).", "Together these used 14 vCPU-hours."]}}